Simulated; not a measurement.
{"formula": "Ca3Ga2O6", "space_group": "I4/mmm", "property": "barrier to an ion's migration", "of": {"ion": "O", "charge": -2, "mechanism": "vacancy", "path": "the easiest"}, "method": {"name": "r²SCAN in a supercell, on paths from nudged elastic bands in the learned potential PET-MAD", "program": "The DFT code, with UPET 0.3.1 and ASE 3.30 for the paths", "known_error": "For doubly charged ions in crystals without moments we have compared only four barriers with measurements, which plain r²SCAN missed by 0.1 to 0.3 eV, three of them too low."}, "notes": ["The barrier is the least energy, above the lowest form of one isolated vacancy, at which the hops that were found join into an endless path. The energy to make the vacancy, its binding to other defects, and zero-point motion are left out.", "The supercell has 99 atoms and repeats every 11.3 Å, with the crystal's lattice held. The vacancy is made by removing O²⁻, against a uniform background charge, so no polaron goes with it.", "The potential's own figures and the hops' lengths come from structures that the learned potential PET-MAD relaxed and DFT didn't. The potential was trained on r²SCAN, and has no notion of charge.", "Within one search, any second potential only recalculates the energies, with no atom moved, and its figures aren't given here.", "An element's sites are numbered in the order in which the structure lists them.", "The search follows a limited number of forms and hops, and can miss a lower path.", "Fixed settings of the search for hops, unless a run says otherwise: BFGS relaxes the defect's forms to 0.015 eV/Å or for 150 steps, whichever comes first. Each hop is first relaxed halfway along, in up to 5 of the roomiest ways past the atoms in between. Only hops that may bear on a barrier, and a few more, get a band, by one of those ways. Another way gets one only if its middle lies below that band's top, so a lower way can be missed. A band starts with 5 to 9 images between its ends, and has springs of 1 eV/Å² and the improved tangent. FIRE moves it to 0.3 eV/Å or for 25 steps, and then, with its top image climbing and looser limits for the others, to 0.04 eV/Å or for 80 steps. A band that passes a resting place is split there. A top image that hasn't settled is then moved on its own, by BFGS. A hop is given up if its ends relax to other places, if over 0.12 eV/Å is left on its top image, or if an atom jumps over 2.2 Å between images. In a larger cell BFGS relaxes each form and saddle to 0.01 eV/Å or for 110 steps, with a saddle kept from moving along its unstable mode, or along its band if none is found. It counts as lost there if its fastest atom's distance to one of its 4 nearest neighbours changes by over 0.3 Å. Any band still running 120 minutes into the search is stopped, and so is any relaxation at 180 minutes.", "Fixed settings of the denser bands in PET-MAD: up to 12 hops that still have no saddle, and may decide the easiest path or the barrier that was asked for, get such bands from two starts, and keep the lower. Those have 7 to 35 images between their ends, whatever number the run has set, and springs of 5 eV/Å². FIRE moves them whole for up to 250 steps, and only then do their top images climb, by BFGS. They are given up 220 minutes into the search, and in this potential the search's other two limits on time are 180 minutes longer than usual.", "Fixed settings of DFT's correction of a hop: it takes up to 10 quasi-Newton steps, which start from the potential's force constants and move no atom over 0.2 Å. They end once the next is predicted to change the energy by under 0.02 eV, or 0.06 after the last that is allowed, and that change is added. A saddle whose first forces reach 0.15 eV/Å (rms) is also tested by a step off it, if any step is left.", "The remaining notes are on the crystal's structure and ground state.", "The gap in r²SCAN is typically 20 to 30% too narrow, by our tests."], "caution": "Some of these results are doubtful; see the notes after them.", "values": {"barrier_eV": 0.48, "path_crosses_the_crystal": "in the ab plane", "hops_calculated_in_DFT": [{"between": "O2 and O2", "length_Å": 2.66, "direction": "along ⟨110⟩", "saddle_above_the_lowest_form_eV": 0.48}, {"between": "the split form on O2/O2 and O2", "atoms_move_in_step": false, "atoms_move_by_Å": [2.66, 1.76], "saddle_above_the_lowest_form_eV": 0.57}, {"between": "the split form on O2/O2 and the split form on O2/O2", "atoms_move_in_step": false, "atoms_move_by_Å": [2.66, 1.76, 1.76], "saddle_above_the_lowest_form_eV": 0.57}, {"between": "the split form on O2/O2 and O2", "length_Å": 1.76, "saddle_above_the_lowest_form_eV": 0.57}, {"between": "the split form on O2/O2 and the split form on O2/O2", "atoms_move_in_step": false, "atoms_move_by_Å": [2.66, 1.76, 1.76], "saddle_above_the_lowest_form_eV": 0.61}, {"between": "the split form on O2/O2 and O2", "atoms_move_in_step": false, "atoms_move_by_Å": [2.66, 1.76], "saddle_above_the_lowest_form_eV": 0.61}, {"between": "O2 and O2", "length_Å": 4.09, "saddle_above_the_lowest_form_eV": 1.17}], "energy_above_the_lowest_form_eV": {"the split form on O2/O2": 0.0, "O2": 0.04, "O1": 1.07}, "neighbours_of_the_moving_ion": {"at_the_limiting_saddle": "1 Ga at 1.75 Å and 2 Ca at 2.15 to 2.31 Å", "nearest_other_atom_there": "O at 2.82 Å", "nearest_Ga_there_had_they_not_moved": "1.53 Å", "nearest_Ga_when_it_is_on_its_lattice_site": "2 at 1.92 Å"}, "by_the_learned_potential_alone": {"barrier_without_size_correction_eV": null, "energies_along_the_limiting_hop_without_size_correction_eV": [0.0, 0.2, 0.48, 0.19, 0.0, 0.09, 0.13, 0.07, 0.0], "limiting_hop_bows_by_Å": 0.2}}, "structure": {"cell": {"a": 3.766, "c": 18.958}, "sites": [["Ca", "2a", 0, 0, 0], ["Ca", "4e", 0, 0, 0.1821], ["Ga", "4e", 0, 0, 0.3977], ["O", "4e", 0, 0, 0.2999], ["O", "8g", 0, 0.5, 0.0818]], "relaxed_in": "r²SCAN", "starting_structure": "a calculated one from the Open Quantum Materials Database"}, "ground_state": {"method": "r²SCAN", "program": "dft", "energy_above_hull_meV_per_atom": 68, "magnetic_order": "none"}, "notes_on_the_results": {"notes": ["In PET-MAD the perfect supercell is slightly unstable: relaxed from small random shifts, its atoms end up to 0.31 Å from their sites, and its energy falls by 1.7 meV per atom, or 0.17 eV in all. The hops are those of the distorted supercell, with one of each kind standing for the rest.", "As the potential relaxes it in this supercell, without DFT, the vacancy is lowest at O2. It is 0.13 eV higher when split, with one O between two empty sites, O2 and O2, that lie 3.10 Å apart (that O has 2 Ga at 1.94 Å and 2 Ca at 2.27 Å); and 1.54 eV higher at O1. As DFT relaxed O1, an atom moved 0.9 Å, so its energy may be another form's.", "The potential's figures are counted from its own lowest form, which it puts 0.13 eV below the one that is lowest in r²SCAN.", "The barrier isn't corrected for the strain between the defect and its periodic copies, which is often worth 0.1 eV. The potential's correction, from a cell of 198 atoms (12.4 Å), wasn't applied, since the potential misses r²SCAN's energy for a form or saddle here by over 0.2 eV. With the larger cell's energies, the potential's own barrier would go from 0.48 to 0.29 eV. No elastic band was run there, and its forms and saddles were only relaxed again, so one of them may have turned into another.", "In the potential, and before any correction for the cell's size, the limiting hop has a resting place on the way, 0.48 eV below the saddle.", "On the potential's vacancy and saddle, r²SCAN found forces of 0.11 eV/Å (rms). Relaxing them in r²SCAN moved atoms by up to 0.06 Å. That took 1 step for the vacancy and 1 step for the saddle.", "Of 25 candidate hops, the potential has a finished band for 16. The search dropped 1 of the 25 beforehand, for lying over about 8 eV halfway or for sliding to another resting place. With no correction for the cell's size, it has the limiting hop's top at 0.48 eV. The lowest hops that this calculation left to the potential are one from O2 to O1, of 2.93 Å in the ac plane, with its top at 1.57 eV; one from the split form on O2/O2 to O1, in which 2 atoms move, but not in step, by 2.93 and 1.76 Å, at 1.58 eV; one from the split form on O2/O2 to O1, in which 2 atoms move together, by 2.93 and 1.76 Å, at 1.59 eV. Those with no finished band include one from the split form on O2/O2 to the split form on O2/O2, in which 3 atoms move, by 2.66, 1.76 and 1.76 Å, whose roughly relaxed middle lies at 0.84 eV.", "No barrier is given for all three directions, since DFT didn't settle the saddle in 10 steps from the learned potential's structure.", "The potential's own barrier has no value, since the top of a hop that may decide the barrier changes from 0.48 to 0.29 eV between supercells of 99 and 198 atoms. Taken as they stand, its energies give 0.48 eV in this supercell."]}, "run_times": {"this_property": ["The learned potential PET-MAD, relaxations and nudged elastic bands for a vacancy's hops, then single points of the smaller cell in PET-OMat (98 atoms, at least 16 paths, minima and saddles relaxed again with 197 atoms): 4.5 h on 16 vCPUs (AMD EPYC).", "The learned potential PET-MAD, finite-difference Hessian to precondition DFT's steps, 10 runs (98 atoms): 96 s to 2.1 min each on 4 vCPUs (AMD EPYC), summing to 18 min.", "r²SCAN single point, 28 runs (98 atoms, 1 k-point, charged cell): 15 to 66 s each on 4 vCPUs, summing to 22 min.", "Together these used 74 vCPU-hours."]}}